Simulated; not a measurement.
{"formula": "Am2MoN4", "space_group": "Fddd", "property": "band gap", "method": {"name": "HSE06, without phonons or spin–orbit coupling", "program": "our DFT code", "known_error": "We have no test on such magnets, and in our tests on four magnetic dioxides of actinides HSE06 missed the measured gap by 0.3 eV on average."}, "notes": ["The least direct gap is taken within one spin.", "With americium this gap may depend on the code: in our one test, of its diiodide, VASP's was 0.4 eV narrower than our DFT code's.", "HSE06 with spin–orbit coupling isn't set up here for magnets.", "Spin–orbit coupling, which is left out, splits a partly filled f shell, and may change this gap markedly.", "Coordinates of k are in the reciprocal axes of the conventional cell.", "The remaining notes are on the crystal's structure and ground state.", "Nearly all the compounds of Am from which the hull is built are copies of like elements' compounds, so a missing competing phase is likelier than usual.", "A partly filled 5f shell has several states in r²SCAN, and a calculation can end in one that is up to 0.1 eV per atom above the lowest, with another gap and another ranking of the magnetic orders. In our tests, r²SCAN's volumes for metals with moments on americium ran from 4 to 15% too large. In our tests against measurement, r²SCAN bound trivalent americium too weakly, by about 0.8 eV for each Am atom, and tetravalent by 0.4. So it can make americium divalent where it really isn't.", "The ground state's moments on americium are the spins alone, without the orbital moments that spin–orbit coupling brings. In trivalent americium, the usual kind, the orbital moment cancels the spin, so americium may really have no moment.", "DFT can miss strong correlation in the 5f bands of americium, so the real states at the Fermi level may be quite different.", "r²SCAN can give a metal moments that are too large, or that the real one lacks, and can choose the wrong order."], "structure": {"origin_choice": 2, "cell": {"a": 6.514, "b": 10.436, "c": 12.705}, "sites": [["Am", "16f", 0.125, 0.4398, 0.125], ["Mo", "8a", 0.125, 0.125, 0.125], ["N", "32h", 0.0386, 0.2615, 0.4503]], "relaxed_in": "r²SCAN", "starting_structure": "a guess, made by putting other elements into another crystal's structure, with its cell estimated from like compounds, by learned potentials and a fit to DFT's volumes"}, "values": {"band_gap_eV": 1.2, "gap_type": "indirect, but nearly direct", "valence_top_at": "Γ", "conduction_bottom_at": "zone-boundary point k = (0, 0, 1)", "least_direct_gap_eV": 1.22, "least_direct_gap_at": "Γ", "band_gap_with_spin_orbit_eV": null}, "ground_state": {"method": "r²SCAN", "program": "our DFT code", "energy_above_hull_meV_per_atom": 0, "band_gap_eV": 0.0, "band_gap_with_spin_orbit_eV": 0.0, "magnetic_order": "ferromagnetic"}, "notes_on_the_results": {"notes": ["Both edges belong to the majority spin.", "The structure was relaxed as a metal's, since r²SCAN leaves it no gap."]}, "run_times": {"this_property": ["Our DFT code, HSE06 single point with band energies, 2 runs (14 atoms, 105 k-points, bands at 14 k-points, spin-polarised): 23 to 31 min each on 16 vCPUs (Intel Xeon).", "Our DFT code, PBEsol+U single point, 3 runs (14 atoms, 3×3×3 k-mesh, spin-polarised): 19 s to 1.8 min each on 4 vCPUs (Intel Xeon), summing to 3.0 min.", "Our DFT code, PBEsol+U search for the lowest filling of the orbitals (14 atoms, 3×3×3 k-mesh, spin-polarised, light settings): 3.1 min on 4 vCPUs (Intel Xeon).", "Together these used 15 vCPU-hours."]}}